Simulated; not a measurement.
{"formula": "FeCuSb", "space_group": "P4/nmm", "property": "surface energy and work function", "of": {"face": "(1 0 1)", "termination": "Cu, with Fe at 0.74 Å beneath it as cut"}, "method": {"name": "r²SCAN on a slab", "program": "dft", "known_error": "In our r²SCAN tests on four faces of Fe and Ni, work functions were 0.25 to 1.0 eV too low, and Fe's mean surface energy matched measurement; other magnets' are untested."}, "notes": ["The slab was started in the crystal's magnetic order, and no other was tried at the face.", "The surface stress is rough: in our test on one face of a metal, it went from 0.8 to 1.9 N/m with the mesh and the thickness.", "The moments are sizes, for each element's outermost atoms, however deep those lie. Each is within a sphere whose radius is about 0.4 of its atom's shortest bond, so a change in that bond at the face changes the value by that alone.", "The cut parts a slightly buckled plane of atoms, and a face that ends in the whole plane can have very different values.", "The cut breaks 20.8 Fe–Cu (2.62 Å), 13.8 Cu–Sb (2.74 Å), 6.9 Fe–Fe (2.74 Å) and 6.9 Fe–Sb (2.74 Å) bonds per nm², for the two new faces together.", "The slab is bare and stoichiometric. A learned potential (PET-OMat) chose its cut and starting positions, from which r²SCAN relaxed it. A reconstruction may have been missed, and no other thickness was tried.", "The values leave out spin–orbit coupling.", "The remaining notes are on the crystal's structure and ground state.", "r²SCAN puts the magnetic metals Cr, Fe and Co too low in energy beside many of their compounds, so one that has been made can seem unstable, most of all where that element is among its competing phases.", "In square sheets of Fe in tetrahedra, r²SCAN gives moments that are too large, and often a gap. Real crystals with such sheets are mostly metals, with smaller moments or, as in FeSe and LiFeAs, no magnetic order.", "r²SCAN can give a metal moments that are too large, or that the real one lacks, and can choose the wrong order."], "structure": {"origin_choice": 2, "cell": {"a": 3.874, "c": 6.372}, "sites": [["Fe", "2a", 0.75, 0.25, 0], ["Cu", "2c", 0.25, 0.25, 0.2771], ["Sb", "2c", 0.25, 0.25, 0.6965]], "relaxed_in": "r²SCAN", "starting_structure": "a calculated one from the Materials Cloud three-dimensional crystals database, as copied in the data set Massive Atomic Diversity", "slab": {"atoms": 24, "thickness_A": 13.2, "surface_cell": {"a": 3.87, "b": 7.46, "gamma": 90.0}}}, "values": {"surface_energy_J_per_m2": 1.19, "work_function_eV": 4.11, "tensile_surface_stress_averaged_over_directions_N_per_m": -1.1, "outer_atoms_move_out_from_slab_middle_A": {"Cu": -0.4}, "moment_within_spheres_of_topmost_atoms_μB": {"Fe": 2.83}, "their_moment_within_spheres_in_the_crystal_μB": {"Fe": 2.81}}, "ground_state": {"method": "r²SCAN", "program": "dft", "energy_above_hull_meV_per_atom": 45, "magnetic_order": "ferromagnetic"}, "notes_on_the_results": {"notes": ["Another cut of this face gives 1.21 J/m²."]}, "run_times": {"this_property": ["The learned potential PET-OMat, first guess at the structure, which DFT may not use (6 atoms): 9 s on 4 vCPUs (AMD EPYC).", "The learned potential PET-OMat, screening and relaxations of candidate slabs, 3 runs (at most 96 atoms): from 29 s (1 face) to 83 s (12 faces) on 16 vCPUs (Intel Xeon), summing to 2.4 min.", "r²SCAN relaxation in a fixed cell, 5 runs (spin-polarised, cell with vacuum): from 17 s (12 atoms, 100 k-points, 4 steps) to 3.5 min (36 atoms, 30 k-points, 5 steps) on 16 vCPUs (AMD EPYC), summing to 7.1 min.", "r²SCAN single point, 9 runs (spin-polarised): from 16 s (6 atoms, 2,156 k-points) to 5.9 min (36 atoms, 70 k-points, cell with vacuum) on 16 vCPUs, summing to 13 min.", "Together these used 5.9 vCPU-hours.", "These runs were for 5 cuts of its faces together."]}}